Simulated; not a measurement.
{"formula": "La5Ge2Te", "space_group": "I4/mcm", "property": "a calculation that gave no result", "of": {"calculation": "the analysis of the Fermi level"}, "method": {"name": "the analysis of the Fermi level, for the crystal as relaxed in r²SCAN", "program": "dft"}, "notes": ["The remaining notes are on the crystal's structure and ground state.", "r²SCAN can give a metal moments that are too large, or that the real one lacks, and can choose the wrong order."], "caution": "The crystal's structure or ground state is in some doubt; see the notes after the results.", "structure": {"cell": {"a": 8.337, "c": 14.279}, "sites": [["La", "4c", 0, 0, 0], ["La", "16l", 0.1527, 0.6527, 0.1397], ["Ge", "8h", 0.3493, 0.8493, 0], ["Te", "4a", 0, 0, 0.25]], "relaxed_in": "r²SCAN", "starting_structure": "a calculated one from the Alexandria database"}, "ground_state": {"method": "r²SCAN", "program": "dft", "energy_above_hull_meV_per_atom": 66, "magnetic_order": "ferromagnetic", "kind_of_order_is_decided_in_this_method": false}, "notes_on_the_results": {"notes": ["The DFT code has no result, since this run didn't finish.", "The remaining notes are on the crystal's structure and ground state.", "A distortion to a lower symmetry shifts atoms by up to 0.04 Å, which is averaged out in the structure that is given."]}, "run_times": {"this_calculation": ["r²SCAN single point with density of states, with its SCF unconverged, 3 runs (64 atoms, 192-point k-mesh for the density of states, spin-polarised): from 32 min (48 k-points) to 2.0 h (108 k-points) on 32 vCPUs, summing to 3.2 h.", "r²SCAN single point with density of states, out of memory, 2 runs (64 atoms, 192-point k-mesh for the density of states, spin-polarised): 5 s (48 k-points) and 5 s (108 k-points) on 32 vCPUs (Intel Xeon).", "r²SCAN single point with density of states (64 atoms, 48 k-points, 192-point k-mesh for the density of states, spin-polarised): 69 min on 32 vCPUs (AMD EPYC).", "Together these used 140 vCPU-hours."]}}